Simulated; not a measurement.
{"formula": "Ba2Ir2GeSi", "space_group": "P4mm", "property": "electric field gradients and quadrupole couplings", "method": {"name": "r²SCAN+rVV10", "program": "our DFT code", "known_error": "In our tests on 74 crystals, none a known magnet or with a U, 83 quadrupole couplings lay typically 10% from the measured ones, but small ones can be far off, and in four salts with nearly degenerate d orbitals Fe's Mössbauer splittings were mostly 1.6 to 3 times too large."}, "notes": ["The gradients are for atoms at rest. Vzz is the tensor's principal value of largest size. A coupling is the size of eQVzz/h, for the isotope's tabulated quadrupole moment Q (Stone, IAEA, INDC(NDS)-0833, 2021). A site's number counts its element's sites in the structure's order. The gradients are calculated with harder PAW data than usual, which can change the gradients at elements other than Ir by about a tenth.", "Spin–orbit coupling is left out, which can move the gradients at and beside Ir. In our tests it moved some heavy elements' by next to nothing, and Bi's in Bi₂Se₃ by over half.", "The gradient at Ir is less sure than the known error says. In our repeats of gradients over 0.3 × 10²¹ V/m² that passed our other checks, our DFT code's and VASP's sizes differed by over a quarter at 17 of 48 sites of Ni and 12 of 44 of Ir, against 4% of all others."], "caution": "Some of these results are doubtful; see the notes after them.", "structure": {"cell": {"a": 4.148, "c": 9.727}, "sites": [["Ba", "1a", 0, 0, 0], ["Ba", "1b", 0.5, 0.5, 0.4129], ["Ir", "2c", 0.5, 0, 0.7097], ["Ge", "1a", 0, 0, 0.5712], ["Si", "1b", 0.5, 0.5, 0.8287]], "relaxed_in": "r²SCAN+rVV10", "starting_structure": "a calculated one from the Open Quantum Materials Database"}, "values": {"sites": {"Ba1": {"Vzz_1e21_V_per_m2": -10.4, "asymmetry": 0.0, "isotope": "137Ba", "quadrupole_coupling_size_MHz": 59.4, "highest_NQR_line_MHz": 29.7}, "Ba2": {"Vzz_1e21_V_per_m2": -10.5, "asymmetry": 0.0, "isotope": "137Ba", "quadrupole_coupling_size_MHz": 59.8, "highest_NQR_line_MHz": 29.9}, "Ge": {"Vzz_1e21_V_per_m2": -2.02, "asymmetry": 0.0, "isotope": "73Ge", "quadrupole_coupling_size_MHz": 9.57, "highest_NQR_line_MHz": 1.6}, "Si": {"Vzz_1e21_V_per_m2": 0.21, "asymmetry": 0.0}}}, "ground_state": {"method": "r²SCAN+rVV10", "program": "our DFT code", "energy_above_hull_meV_per_atom": 5, "magnetic_order": "ferromagnetic", "kind_of_order_is_decided_in_this_method": false}, "notes_on_the_results": {"notes": ["The run for the nuclei lost most of the crystal's weak moments, so its values aren't those of the magnetic state.", "By Löwdin's projections, Ir's d orbitals hold 8.09 electrons, and dxy + dx²−y² − (dxz + dyz)/2 − dz² is −0.21, with z along the axis of Vzz. These counts move charge from anions to cations, so they compare only between sites with like neighbours, and to about 0.03 electron. A positive imbalance makes Vzz more positive, but uneven p orbitals, which aren't counted, often outweigh it.", "At Ba1, Ba2, Ge and Si, a coarser mesh of k-points may change the gradient by up to a quarter, or by 0.04 × 10²¹ V/m² where it is small.", "The remaining notes are on the crystal's structure and ground state.", "The magnetic order is undecided, since a rougher run with opposed spins, which are slight within the atomic spheres, ended near or below parallel spins and wasn't followed up. DFT often gives a metal weak moments that the real one lacks, so this one's may not be real.", "The moments vanish in a run with spin–orbit coupling, so the magnetic order that is given may exist only without it."]}, "run_times": {"this_property": ["Our DFT code, r²SCAN+rVV10 single point with electric field gradients, 2 runs (6 atoms, spin-polarised, 800 eV cutoff): 4.6 min (1,152 k-points) and 11 min (2,352 k-points) on 16 vCPUs (AMD EPYC).", "Our DFT code, r²SCAN+rVV10 single point, 2 runs (6 atoms, 576 k-points, spin-polarised): 2.1 to 2.5 min each on 4 vCPUs (AMD EPYC).", "Together these used 4.5 vCPU-hours."]}}